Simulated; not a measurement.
{"formula": "La2Ni2Rh", "space_group": "Immm", "property": "plasma frequency and Fermi velocity", "method": {"name": "r²SCAN", "program": "The DFT code and BoltzTraP2 26.3.1", "known_error": "In our tests on 28 metals, its plasma frequencies missed the measured ones by 13% in the median and were mostly too high, most of all in the magnets Fe and FeSn, at 1.7 and 2.6 times the measured."}, "notes": ["BoltzTraP2 interpolated the bands from 2325 irreducible k-points. The sums over the Fermi surface are at 300 K, without spin–orbit coupling. The plasma frequency is Drude's, unscreened. All electrons are taken to have one mean free path λ, which isn't calculated. Correlations that make electrons heavier are left out."], "values": {"plasma_frequency_eV": 3.4, "rms_fermi_velocity_1e5_m_per_s": 3.16, "resistivity_times_mean_free_path_1e-16_ohm_m2": 14.9, "lowest_plasma_frequency_eV": 2.81, "highest_plasma_frequency_eV": 3.98, "resistivity_times_mean_free_path_along_best_axis_1e-16_ohm_m2": 11.7, "resistivity_times_mean_free_path_along_worst_axis_1e-16_ohm_m2": 19.9}, "structure": {"cell": {"a": 4.661, "b": 4.921, "c": 8.523}, "sites": [["La", "4i", 0, 0, 0.3058], ["Ni", "4g", 0, 0.2452, 0], ["Rh", "2b", 0, 0.5, 0.5]], "relaxed_in": "r²SCAN", "starting_structure": "a calculated one from the Alexandria database"}, "ground_state": {"method": "r²SCAN", "program": "dft", "energy_above_hull_meV_per_atom": 51, "magnetic_order": "none"}, "notes_on_the_results": {"notes": ["The plasma frequency is 3.98 eV along a, 3.31 along b and 2.81 along c, with a root mean square of 3.40. On their own k-mesh, these sums have 0.86 states per eV and atom at the Fermi level.", "The resistivity times λ is 11.7 × 10⁻¹⁶ Ω m² along a, 15.3 along b and 19.9 along c, with a harmonic mean of 14.9."]}, "run_times": {"this_property": ["r²SCAN single point with band energies, 5 runs (5 atoms, 576 k-points): from 17 s (bands at 129 k-points) to 30 s (bands at 320 k-points) on 4 vCPUs (AMD EPYC), summing to 2.0 min.", "r²SCAN single point with band energies, 3 runs (5 atoms, 576 k-points): from 11 s (bands at 861 k-points) to 13 s (bands at 1,162 k-points) on 16 vCPUs (AMD EPYC), summing to 36 s.", "BoltzTraP2, band interpolation and Boltzmann transport, 4 runs (5 atoms, 4 bands): from 5 s (129 irreducible k-points) to 37 s (2,325 irreducible k-points) on 4 vCPUs (AMD EPYC), summing to 54 s.", "Together these used 21 vCPU-minutes."]}}